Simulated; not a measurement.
{"material": "amorphous SiO₂/largely crystalline HfO₂ with an oxide layer of 75% Ge and 25% Ba", "family": "dipole layers between amorphous silica and largely crystalline hafnia", "design": {"dopant": "Ba", "codopant": "Ge", "share": 75}, "added_cations_1e14_per_cm2": {"Ba": 1.81, "Ge": 5.44}, "method": "Learned potentials made this structure. NEP89 quenched the two films, and PET-MAD relaxed them, and then, with every mass set to 25 u, melted the middle of the stack at 5000 K, held it at 3200 K for 4.5 ps, cooled it to 1400 K in 9 ps and then to 100 K, and relaxed it. r²SCAN at 500 eV (PAW, Γ point, dipole correction) then relaxed it for up to 12 steps, towards 0.12 eV/Å. Atoms tagged 0 stayed where the potentials put them, and those tagged 2 moved as one body. The undoped stacks' and crystalline oxides' values were calculated beforehand in the DFT code, with the same PAW files. A threshold shift is the vacuum step of a blank, which is the same stack with a layer of HfO₂, less this stack's.", "check_against_measurements": "This method missed its check: for six elements, differences between mean shifts were 0.32 V off, where 0.25 was allowed and predicting no change gives 0.44. That supports a large change's direction, and not its size. The other quantities are unchecked. No measured shift was compared for Ba. No measured shift was compared for Ge.", "limits": "There is no silicon channel, gate metal or fixed charge, and the layer was put at the interface by hand. The potentials have no explicit long-range electrostatics. PET-MAD's energies favour large dipoles more than r²SCAN's do, so it probably exaggerates differences between layers. The slab's free faces can set its gap. The melt's height is fixed by an assumed volume for each oxide, which the added thickness mostly repeats.", "note": "This is one small glass. Its step scatters from glass to glass by 0.6 to 1.2 V, depending on the layer, so only the mean of many is a prediction. A state's shares are as the DFT code divides it among the atoms, and another division would give other shares.", "zero_of_the_shifts": "The blank only adds HfO₂ to HfO₂, which should shift nothing, yet its vacuum step lies 0.26 ± 0.05 V from that of the stack with no layer, for an unknown cause. So the zero of these shifts is unsure by about that much, and those from the blank were mostly more negative than the measured ones.", "threshold_shift_of_all_cells_V": {"mean": -0.513, "standard_error": 0.077, "cells": 126, "mean_from_the_stack_with_no_layer": -0.243}, "r2SCAN": {"vacuum_step_hafnia_less_silica_eV": -2.411, "slab_gap_eV": 2.476, "highest_filled_state_shares": {"Si": 0.05, "O": 0.94, "Hf": 0.0, "Ge": 0.0, "Ba": 0.01}, "lowest_empty_state_shares": {"Si": 0.0, "O": 0.41, "Hf": 0.59, "Ge": 0.0, "Ba": 0.0}, "threshold_shift_V": 1.018, "largest_force_left_eV_per_angstrom": 0.074, "dopants": {"Ba": {"effective_coordination_number": 2.82, "oxygen_bond_angstrom": 2.527, "share_of_its_oxygens_on_Si": 0.5, "share_of_its_oxygens_on_Hf": 0.33}, "Ge": {"effective_coordination_number": 4.09, "oxygen_bond_angstrom": 1.767, "share_of_its_oxygens_on_Si": 0.23, "share_of_its_oxygens_on_Hf": 0.59}}, "Si_O_Si_bridges": 42, "oxygens_on_one_Si": 12, "O_O_bonds": 0}, "structure_from_the_learned_potentials": {"cell_angstrom": [10.5, 10.5, 29.0], "elements": "Si O O O O O O O O O Si Si O Si O O O O O Si O O Si Si Si O O Si O O O O O Si Si Si Si O O O Si O Si O O Si O Si O O O O O O O Si Si O O Si O Si Si O O Si O O O O O Si Hf Hf O Hf Hf O O O Hf O Hf O O O O O O O O O O O Hf Hf O O O O O O O O O O O Hf O O O Hf O Hf Hf O Hf O O Hf O Hf Hf O O Hf O O Hf O O Hf Hf O Hf O O O Hf O Hf O O Hf O O O O Ge Ge Ge O O O Ge Ba Ge Ge O O O Ba O O O O", "tags": "0100100000001111101000011001101000111101010101101010101100100110000111101112121222122222222111221122211212211212121112121222111221112121111212211111111111111111111111", "positions_angstrom": [[1.001, 0.464, 6.33], [10.285, 1.274, 10.252], [0.733, 9.462, 5.703], [10.414, 1.648, 5.989], [8.638, 7.344, 15.154], [9.079, 9.995, 8.667], [3.467, 5.588, 7.542], [7.79, 6.24, 5.342], [2.524, 7.428, 5.717], [0.857, 7.606, 7.655], [3.625, 1.691, 6.794], [9.263, 5.832, 5.925], [8.704, 0.55, 17.405], [5.399, 9.309, 16.26], [9.279, 3.058, 12.166], [10.046, 5.41, 12.048], [5.271, 4.215, 14.753], [1.061, 4.887, 7.892], [6.318, 2.21, 12.918], [0.24, 6.236, 8.285], [2.949, 3.075, 7.28], [9.174, 3.035, 8.022], [0.988, 7.881, 6.052], [9.14, 5.772, 10.736], [3.688, 2.832, 10.74], [4.939, 6.402, 5.394], [7.831, 2.153, 5.964], [9.923, 4.185, 13.127], [10.339, 6.398, 9.833], [4.55, 7.909, 7.474], [4.939, 2.183, 9.925], [6.599, 3.22, 8.022], [0.977, 0.293, 7.936], [2.572, 4.368, 8.155], [9.065, 1.818, 11.153], [3.528, 10.434, 11.67], [8.735, 5.753, 15.564], [7.406, 9.132, 10.548], [10.41, 6.859, 5.332], [5.914, 8.011, 12.411], [3.802, 6.824, 6.509], [7.861, 2.246, 10.16], [9.294, 2.764, 6.398], [8.259, 4.729, 9.852], [5.089, 1.95, 6.126], [6.739, 7.74, 11.032], [2.869, 3.87, 9.722], [7.906, 3.385, 8.999], [2.973, 1.506, 11.418], [3.947, 0.714, 8.027], [8.622, 0.675, 12.258], [9.305, 6.053, 7.549], [0.783, 3.591, 13.726], [6.349, 5.993, 7.504], [4.178, 3.742, 12.029], [5.646, 9.274, 13.42], [7.565, 9.588, 8.998], [6.233, 4.165, 5.567], [6.964, 9.124, 16.569], [6.339, 5.727, 5.897], [6.504, 0.295, 8.772], [4.994, 0.684, 9.256], [0.058, 10.421, 9.265], [2.498, 0.951, 5.882], [7.126, 8.416, 7.979], [6.422, 2.822, 6.435], [9.533, 4.225, 5.672], [8.033, 6.804, 11.331], [5.798, 7.157, 9.836], [2.519, 9.369, 12.202], [4.402, 10.102, 10.303], [5.906, 7.376, 8.209], [1.814, 2.774, 19.502], [8.978, 0.07, 19.256], [8.253, 3.251, 17.619], [8.83, 6.97, 23.239], [5.296, 8.499, 19.432], [1.827, 8.224, 21.655], [3.394, 9.479, 19.911], [1.83, 0.25, 21.849], [3.579, 9.637, 22.138], [5.329, 8.225, 21.657], [8.846, 3.219, 19.564], [0.082, 5.82, 23.662], [3.579, 3.014, 23.61], [8.83, 5.498, 21.853], [0.08, 8.26, 23.611], [5.328, 2.974, 21.653], [7.075, 3.012, 23.609], [7.079, 8.263, 23.614], [3.581, 0.574, 23.663], [1.64, 8.093, 15.133], [3.482, 1.652, 19.614], [9.048, 8.442, 18.041], [3.58, 4.385, 22.138], [0.08, 9.635, 22.141], [3.482, 4.282, 20.029], [3.708, 7.046, 19.699], [0.08, 3.012, 23.608], [7.078, 0.573, 23.668], [1.83, 2.975, 21.653], [7.344, 9.208, 19.992], [0.138, 4.179, 20.008], [3.58, 5.823, 23.666], [0.099, 9.56, 20.033], [8.829, 8.225, 21.657], [5.331, 0.249, 21.849], [1.645, 2.492, 15.185], [5.567, 3.026, 17.954], [5.328, 5.499, 21.85], [4.568, 5.292, 17.522], [7.079, 9.635, 22.143], [2.826, 1.992, 17.161], [1.831, 6.97, 23.237], [5.617, 2.048, 19.691], [6.556, 6.842, 19.101], [4.241, 3.379, 16.339], [8.828, 0.248, 21.854], [4.586, 8.583, 17.495], [5.33, 1.72, 23.237], [1.568, 0.488, 15.035], [8.829, 1.721, 23.238], [5.329, 6.97, 23.239], [7.078, 5.824, 23.663], [5.424, 0.143, 18.969], [3.584, 0.268, 17.987], [0.062, 2.546, 16.389], [0.08, 0.573, 23.664], [1.831, 1.722, 23.236], [10.351, 1.736, 19.368], [0.08, 6.983, 19.732], [1.752, 8.278, 19.437], [7.078, 4.386, 22.138], [1.906, 4.313, 18.231], [0.08, 4.386, 22.138], [1.952, 6.74, 18.044], [7.619, 1.502, 19.804], [7.356, 5.47, 16.37], [8.536, 7.382, 19.676], [1.832, 5.5, 21.847], [0.278, 5.542, 18.293], [3.576, 8.264, 23.608], [8.829, 2.974, 21.655], [6.656, 4.96, 18.115], [3.733, 2.208, 14.541], [8.918, 4.775, 14.276], [4.758, 10.443, 12.795], [8.684, 5.451, 18.886], [7.514, 1.128, 13.564], [3.304, 5.578, 18.757], [8.929, 2.031, 16.518], [5.043, 8.598, 14.802], [6.925, 3.988, 20.004], [1.8, 9.622, 17.652], [1.176, 9.537, 15.894], [0.174, 8.911, 12.526], [4.886, 3.04, 13.498], [8.621, 8.677, 16.316], [10.053, 5.624, 16.491], [0.585, 9.286, 10.189], [8.138, 1.926, 14.971], [3.296, 6.438, 14.593], [4.792, 0.297, 16.332], [2.601, 4.252, 15.747], [9.889, 9.653, 15.633], [7.013, 9.993, 13.946]]}, "structure_after_r2SCAN": {"cell_angstrom": [10.5, 10.5, 29.0], "elements": "Si O O O O O O O O O Si Si O Si O O O O O Si O O Si Si Si O O Si O O O O O Si Si Si Si O O O Si O Si O O Si O Si O O O O O O O Si Si O O Si O Si Si O O Si O O O O O Si Hf Hf O Hf Hf O O O Hf O Hf O O O O O O O O O O O Hf Hf O O O O O O O O O O O Hf O O O Hf O Hf Hf O Hf O O Hf O Hf Hf O O Hf O O Hf O O Hf Hf O Hf O O O Hf O Hf O O Hf O O O O Ge Ge Ge O O O Ge Ba Ge Ge O O O Ba O O O O", "tags": "0100100000001111101000011001101000111101010101101010101100100110000111101112121222122222222111221122211212211212121112121222111221112121111212211111111111111111111111", "positions_angstrom": [[1.001, 0.464, 6.33], [10.341, 1.287, 10.182], [0.733, 9.462, 5.703], [10.414, 1.648, 5.989], [8.7, 7.307, 14.938], [9.079, 9.995, 8.667], [3.467, 5.588, 7.542], [7.79, 6.24, 5.342], [2.524, 7.428, 5.717], [0.857, 7.606, 7.655], [3.625, 1.691, 6.794], [9.263, 5.832, 5.925], [8.832, 0.467, 17.19], [5.492, 9.241, 16.13], [9.312, 2.994, 12.109], [10.094, 5.369, 11.992], [5.377, 4.143, 14.654], [1.061, 4.887, 7.892], [6.379, 2.152, 12.786], [0.24, 6.236, 8.285], [2.949, 3.075, 7.28], [9.174, 3.035, 8.022], [0.988, 7.881, 6.052], [9.15, 5.76, 10.718], [3.665, 2.793, 10.715], [4.939, 6.402, 5.394], [7.831, 2.153, 5.964], [9.984, 4.118, 13.032], [10.333, 6.422, 9.826], [4.55, 7.909, 7.474], [4.935, 2.159, 9.927], [6.599, 3.22, 8.022], [0.977, 0.293, 7.936], [2.572, 4.368, 8.155], [9.108, 1.777, 11.076], [3.523, 10.382, 11.627], [8.827, 5.737, 15.404], [7.401, 9.106, 10.539], [10.41, 6.859, 5.332], [5.89, 7.954, 12.354], [3.802, 6.824, 6.509], [7.875, 2.22, 10.132], [9.294, 2.764, 6.398], [8.257, 4.722, 9.855], [5.089, 1.95, 6.126], [6.755, 7.702, 11.001], [2.858, 3.857, 9.721], [7.906, 3.385, 8.999], [2.954, 1.456, 11.386], [3.947, 0.714, 8.027], [8.692, 0.599, 12.15], [9.305, 6.053, 7.549], [0.87, 3.536, 13.578], [6.349, 5.993, 7.504], [4.174, 3.694, 12.008], [5.654, 9.242, 13.327], [7.565, 9.588, 8.998], [6.233, 4.165, 5.567], [7.057, 9.034, 16.429], [6.339, 5.727, 5.897], [6.504, 0.295, 8.772], [4.993, 0.667, 9.246], [0.07, 10.405, 9.245], [2.498, 0.951, 5.882], [7.126, 8.416, 7.979], [6.422, 2.822, 6.435], [9.533, 4.225, 5.672], [8.051, 6.783, 11.339], [5.804, 7.113, 9.825], [2.557, 9.285, 12.174], [4.4, 10.062, 10.266], [5.906, 7.376, 8.209], [1.992, 2.685, 19.243], [9.135, -0.015, 19.042], [8.347, 3.177, 17.436], [8.99, 6.857, 23.032], [5.46, 8.404, 19.243], [1.986, 8.111, 21.448], [3.539, 9.389, 19.728], [1.99, 0.137, 21.643], [3.739, 9.524, 21.932], [5.489, 8.112, 21.45], [9.004, 3.129, 19.359], [0.242, 5.708, 23.456], [3.739, 2.901, 23.403], [8.989, 5.385, 21.646], [0.239, 8.147, 23.405], [5.488, 2.861, 21.447], [7.235, 2.9, 23.402], [7.239, 8.15, 23.408], [3.74, 0.46, 23.456], [1.742, 8.005, 14.971], [3.653, 1.56, 19.476], [9.188, 8.365, 17.825], [3.74, 4.272, 21.932], [0.239, 9.522, 21.934], [3.625, 4.198, 19.822], [3.861, 6.96, 19.532], [0.24, 2.899, 23.401], [7.238, 0.46, 23.461], [1.99, 2.862, 21.447], [7.503, 9.115, 19.8], [0.309, 4.075, 19.786], [3.74, 5.71, 23.459], [0.232, 9.446, 19.834], [8.988, 8.112, 21.45], [5.491, 0.136, 21.642], [1.733, 2.453, 15.033], [5.683, 2.944, 17.789], [5.488, 5.386, 21.643], [4.713, 5.229, 17.348], [7.239, 9.522, 21.936], [2.879, 1.945, 17.105], [1.991, 6.857, 23.03], [5.775, 1.946, 19.501], [6.715, 6.756, 18.928], [4.317, 3.338, 16.222], [8.988, 0.136, 21.647], [4.688, 8.502, 17.352], [5.49, 1.607, 23.03], [1.675, 0.445, 14.919], [8.989, 1.608, 23.032], [5.489, 6.857, 23.032], [7.238, 5.711, 23.456], [5.57, 0.043, 18.794], [3.698, 0.182, 17.854], [0.141, 2.528, 16.218], [0.24, 0.46, 23.457], [1.99, 1.609, 23.03], [10.49, 1.641, 19.139], [0.236, 6.888, 19.519], [1.899, 8.187, 19.236], [7.238, 4.273, 21.932], [2.067, 4.256, 18.019], [0.24, 4.273, 21.931], [2.108, 6.67, 17.854], [7.778, 1.406, 19.599], [7.465, 5.461, 16.227], [8.701, 7.298, 19.463], [1.992, 5.387, 21.64], [0.427, 5.46, 18.08], [3.735, 8.151, 23.402], [8.988, 2.861, 21.448], [6.795, 4.881, 17.944], [3.837, 2.121, 14.475], [8.987, 4.682, 14.188], [4.774, 10.428, 12.737], [8.84, 5.354, 18.704], [7.563, 1.054, 13.422], [3.444, 5.519, 18.567], [9.02, 1.968, 16.331], [5.074, 8.542, 14.699], [7.084, 3.891, 19.818], [1.916, 9.539, 17.483], [1.293, 9.461, 15.715], [0.186, 8.779, 12.454], [4.966, 2.965, 13.411], [8.721, 8.636, 16.112], [10.164, 5.656, 16.307], [0.6, 9.272, 10.165], [8.217, 1.87, 14.802], [3.402, 6.361, 14.291], [4.886, 0.232, 16.209], [2.693, 4.203, 15.568], [10.002, 9.574, 15.4], [7.044, 9.934, 13.836]]}, "run_times": ["melt and quench of 2 cells with the learned potential PET-MAD, 64 runs (166 atoms): 2,185 to 6,612 s each on 4 vCPUs (AMD EPYC, Intel Xeon).", "r²SCAN relaxation, 128 runs (166 atoms): 106 to 1,053 s each on 16 vCPUs (AMD EPYC, Intel Xeon).", "HSE06 single point, 4 runs (166 atoms): 388 to 528 s each on 16 vCPUs (AMD EPYC)."]}